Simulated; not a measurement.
{"formula": "TlCr(SO4)2", "space_group": "P-3", "property": "magnetic ground state among collinear orders", "method": {"name": "r²SCAN+U (U = 1 eV on Cr)", "program": "dft", "known_error": "On oxides and halides with a U in our tests, it told rightly whether a magnet has a net moment or is an antiferromagnet in 158 of 184, missed measured ordered moments by 0.3 μB on average, and gave an order to 10 of 11 that really have none. Its competing phases and elements may have used any of our builds. Put on one zero, their energies agreed within 0.13 meV per atom in nine of ten, but about one magnetic run in fifty ended in another state."}, "notes": ["The moments are spins alone, and a site's is that within a sphere whose radius is about 0.4 of its atom's shortest bond.", "The values with spin–orbit coupling rest on a further run, with no atom moved and the spins started along c. All the others leave it out.", "In our tests on oxides, the gap in r²SCAN with a U missed measured ones by 0.5 eV on average, and was about as often too wide as too narrow."], "caution": "Some of these results are doubtful; see the notes after them.", "structure": {"cell": {"a": 4.792, "c": 8.39}, "sites": [["Tl", "1a", 0, 0, 0], ["Cr", "1b", 0, 0, 0.5], ["S", "2d", "1/3", "2/3", 0.3005], ["O", "2d", "1/3", "2/3", 0.127], ["O", "6g", 0.0612, 0.3572, 0.3595]], "relaxed_in": "r²SCAN+U (U = 1 eV on Cr)", "starting_structure": "a calculated one from the Open Quantum Materials Database"}, "values": {"magnetic_order": "ferromagnetic", "kind_of_order_is_decided_in_this_method": false, "net_moment_μB_per_formula_unit": 3.0, "magnetisation_T": 0.21, "site_moments_μB": {"Cr": 2.45}, "with_spin_orbit": {"sizes_of_spin_moments_μB": {"Cr": 2.45}, "net_spin_moment_μB_per_formula_unit": 3.0}, "without_it_on_the_same_k_points": {"sizes_of_spin_moments_μB": {"Cr": 2.45}, "net_spin_moment_μB_per_formula_unit": 3.0}, "list_of_orders": [{"order": "parallel spins", "energy_meV_per_magnetic_atom": 0}, {"order": "spins opposed in none of the Cr–Cr pairs at 4.79 Å and all at 8.39 Å", "energy_meV_per_magnetic_atom": 0.0}, {"order": "spins opposed in 2/3 of the Cr–Cr pairs at 4.79 Å and none at 8.39 Å", "energy_meV_per_magnetic_atom": 1.4}, {"order": "spins opposed in 2/3 of the Cr–Cr pairs at 4.79 Å and half at 8.39 Å", "energy_meV_per_magnetic_atom": 1.4}]}, "ground_state": {"method": "r²SCAN+U", "program": "dft", "energy_above_hull_meV_per_atom": 0}, "notes_on_the_results": {"notes": ["By their coarse meshes of k-points, the list's energies can be several meV off.", "The magnetic order is undecided, since the lowest states are too close to rank with confidence. One of them has opposed spins and no net moment, and the values are for another.", "This is the lowest state found from six collinear starts. The list's distances and energies, per Cr, are from rougher runs with fewer k-points, on the structure relaxed from parallel spins. With the full k-points, and relaxed only where that promised a gain, the best other state lies within 0.1 meV per Cr of it. The list leaves out further states, from +1.4 up."]}}